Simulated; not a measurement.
{"formula": "Al2WO6", "space_group": "P-31m", "property": "elastic stiffness", "method": {"name": "r²SCAN, from the stresses under strains of about 1% with the atoms relaxed, at 0 K", "program": "our DFT code", "known_error": "In our tests of r²SCAN on semiconductors and insulators without moments, the bulk modulus was typically 6% from the measured one (167 crystals), and the shear modulus 4%, mostly too high (57)."}, "notes": ["The constants are the independent ones, in Voigt's notation, with x along a and y in the plane of a and b.", "The first three moduli are a polycrystal's, as Hill's means of Reuss's and Voigt's bounds, and they give the sound speeds and the Debye temperature. The hydrostatic bulk modulus is a single crystal's, in the limit of zero pressure. The minimum conductivity is Cahill's estimate of what vibrations alone would carry in the same solid fully disordered, at high temperature, and isn't the crystal's.", "An elastically stable crystal can still have unstable vibrations.", "The values leave out spin–orbit coupling.", "The remaining notes are on the crystal's structure and ground state.", "The gap in r²SCAN is typically 20 to 30% too narrow, by our tests."], "structure": {"cell": {"a": 4.755, "c": 4.274}, "sites": [["Al", "2c", "1/3", "2/3", 0], ["W", "1b", 0, 0, 0.5], ["O", "6k", 0.331, 0, 0.2405]], "relaxed_in": "r²SCAN", "starting_structure": "a calculated one, made by putting other elements into a structure from the Materials Project or the Crystallography Open Database and relaxing it with the learned potential PET-OMat"}, "values": {"bulk_modulus_GPa": 270, "shear_modulus_GPa": 185, "young_modulus_GPa": 452, "poisson_ratio": 0.22, "elastically_stable": true, "elastic_constants_GPa": {"C11": 488, "C12": 148, "C13": 174, "C33": 462, "C44": 233, "C15": -28.2}, "density_g_per_cm3": 6.62, "hydrostatic_bulk_modulus_GPa": 270, "bulk_modulus_bounds_GPa": [270, 270], "shear_modulus_bounds_GPa": [180, 190], "universal_anisotropy_index": 0.27, "bulk_over_shear_modulus": 1.46, "young_moduli_along_x_y_z_GPa": [401, 401, 366], "linear_compressibilities_along_x_y_z_per_TPa": [1.23, 1.23, 1.23], "longitudinal_sound_speed_km_per_s": 8.83, "transverse_sound_speed_km_per_s": 5.29, "mean_sound_speed_km_per_s": 5.85, "debye_temperature_K": 828, "minimum_lattice_thermal_conductivity_W_per_m_K": 2.4}, "ground_state": {"method": "r²SCAN", "program": "our DFT code", "energy_above_hull_meV_per_atom": 35, "magnetic_order": "none"}, "repeats": [{"of": "small strains", "report": ["VASP relaxed and strained the crystal again, in r²SCAN.", "Elastic constants in GPa (atoms relaxed under strains of about 1%, x along a and y in the plane of a and b): C₁₁ = 494, C₁₂ = 148, C₁₃ = 176, C₃₃ = 464, C₄₄ = 235, C₁₅ = −28.0.", "A polycrystal, by Hill's mean: bulk modulus 272 GPa, shear modulus 187 GPa, Young's modulus 457 GPa, Poisson's ratio 0.22."], "run_times": {"this_calculation": ["The learned potential PET-OMat, finite-difference Hessian to precondition DFT's relaxation, 5 runs (9 atoms): 8 to 10 s each on 4 vCPUs (AMD EPYC), summing to 48 s."]}}], "notes_on_the_results": {"notes": ["The remaining notes are on the crystal's structure and ground state.", "Another structure of this formula, one from Alexandria in space group P4_2/mnm, lies 22 meV per atom below the crystal."]}, "run_times": {"this_property": ["Our DFT code, r²SCAN relaxation in a fixed cell for the elastic constants, 4 runs (9 atoms, 252 k-points, 4 steps): 6 to 7 s each on 16 vCPUs (AMD EPYC), summing to 25 s."]}}